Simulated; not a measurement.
{"step": "SiF3I* → SiF2I* + F*", "face": "CoSi(100)", "about": "Part of a network of reactions for the thermal atomic layer deposition of CoSi on itself. The slab was cut from the crystal at rev-vdW-DF2's lattice (a = 4.419 Å), and is 7.5 Å thick, with its lowest 50% of atoms held and Co and Si outermost. In rev-vdW-DF2 it had the lowest surface energy, by only 1 to 3%, of 29 endings of 6 low-index faces that aren't polar, each in its smallest cell, at chemical potentials midway between those of the film's equilibria with its two neighbouring solids. In rev-vdW-DF2's tests of this slab with Cl, CO and an adatom, a finer k-mesh than the energies' moved an energy of adsorption by up to 0.008 eV (0.5%), a wider cell (where the site was the same) by 0.005 eV (0.3%), and more held layers by 0.01 eV (0.7%), where the percentages are of those energies' mean size. The clean slab has no moment in rev-vdW-DF2, but r²SCAN+rVV10 has a magnetic state that is 20 meV an atom lower, which isn't used.", "method": "Plane-wave PAW DFT in our DFT code. rev-vdW-DF2 made the structures and vibrations, from starts that learned potentials proposed, and r²SCAN+rVV10, optB88-vdW and RPBE are single points on those structures. optB88-vdW is close kin to rev-vdW-DF2, so their agreement shows little, and RPBE has no dispersion, so it binds large fragments too weakly. A star marks what is adsorbed. Each fragment is alone in its cell on a clean face, where a film that grows is crowded and rough. Energies are electronic, with no zero-point energy unless they say so. The slab is Co48Si48, with its lowest 48 atoms held, in a cell of 1.17 nm² by 25 Å, with a dipole correction. Its k-mesh is 2×2 shifted for structures and 3×3 for energies, which are extrapolated from a Gaussian smearing of 0.2 eV. Each energy had a search for lower electronic states. rev-vdW-DF2's also tested for a magnet, and the other methods have spin only where it found one. Wavenumbers are with the slab held still, so by the reduced mass the stretch of a bond to one of its atoms is too low, by up to about half where that atom is much the lighter. Reactants and products are each at their lowest found, and apart, from runs that aren't among those timed here. For a metal complex that any cycle doses, a whole silane, H2, O2, O3 and N2O, that is only among the forms in which it lands from the gas. Free molecules and solids were relaxed in rev-vdW-DF2 too, in cells and meshes of their own, and each method has one cutoff for them and the slab. Atoms count as bonded within 1.22 times the sum of their covalent radii plus 0.1 Å, and hollows of different stacking aren't told apart.", "search": "The learned potential PET-MAD began 36 scans and 80 guesses with the bonds half made, and refined the lowest. Another learned potential climbed from 32 copies of the lowest tops. DFT tried 2 of the lowest paths, and a lower one may exist. Moves between sites and conformers are taken to be faster than the step. One calculator jumped between all these structures, which is the likely cause of any warning on its trajectory's energy.", "known_errors": ["Against 15 barriers of small molecules on Ru, Rh, Ir and NiAl, derived from measurements (three are those of functionals that match molecular beams, one of them RPBE), the mean absolute error was 0.41 eV (46% of the mean size) in rev-vdW-DF2, 0.50 (55%) in r²SCAN+rVV10, 0.35 (39%) in optB88-vdW and 0.16 (18%) in RPBE. On average rev-vdW-DF2 put the 7 from the gas 0.56 eV (77%) too low, the 5 splittings on the surface 0.29 eV (31%) too low and the 3 recombinations 0.28 eV (22%) too high. In rev-vdW-DF2, 29 differences between them of over 0.2 eV (0.87 on average) were 58% off, and 86% had the right sign. So rev-vdW-DF2 missed our pass mark (0.2 eV and 25%, with differences under 50% off and 85% right in sign). RPBE met it. Trends between faces are barely tested. No measured case had a halogen, a precursor or a large ligand, or was on Mo or a silicide.", "A random 162 steps were searched again on PET-MAD alone, about three times as hard and from another seed. In rev-vdW-DF2 its top was over 0.1 eV lower (about 14% of a typical barrier) in 24, and that much higher in 11. Only 10 of the lower ones were converged saddles that lead to the products, and those were at most 0.5 eV lower.", "As a test of the program alone, VASP made r²SCAN+rVV10 single points on the same structures for 1099 steps of smaller fragments without spin. Its barriers differed from our DFT code's by a mean 0.004 eV (0.6% of their mean size), and by at most 0.03."], "outcome": "On the lowest proposed path DFT couldn't converge this step's saddle, so the barrier is only an estimate, which may be too high or too low. The top is no stationary point: DFT relaxed it with its reacting coordinates held where PET-MAD's path was highest, and with springs on any other bond within the adsorbate that was about to part. Its distances from the slab were held too, as a first relaxation slid away from that point or was otherwise unsound. ", "reaction_energy_eV": {"rev-vdW-DF2": -0.95, "r²SCAN+rVV10": -0.96, "optB88-vdW": -0.94, "RPBE": -0.75, "range": "0.21 eV, 23% of their mean size (0.02 eV without RPBE)", "signs": "agree"}, "in_rev-vdW-DF2": {"apart": {"SiF3I*": "I to 1 Co", "F*": "F to 1 Si", "SiF2I*": "Si to 1 Co; I to 1 Co"}, "at_the_top": {"bonds_to_the_slab_Å": {"F1–Co(s)": [2.13], "I5–Co(s)": [2.5]}, "own_bonds_Å": {"F1–Si2": 1.67, "Si2–F3": 1.61, "Si2–F4": 1.6, "Si2–I5": 2.59}, "bader_charge_e": -0.21, "bader_charges_e": {"F1": -0.86, "Si2": 2.55, "F3": -0.84, "F4": -0.87, "I5": -0.18}, "work_function_eV": {"clean": 4.79, "with_it": 4.92}, "d_band_centre_of_the_bonded_atoms_when_clean_eV": -1.05, "largest_move_of_a_slab_atom_Å": 0.1, "wavenumbers_cm-1": "49i 36 46 50 70 101 114 166 182 239 349 419 641 810 851", "structure_Å": "F1 0.00 0.00 1.94; Si2 -0.41 1.51 2.51; F3 -0.60 1.09 4.05; F4 0.89 2.44 2.63; I5 -2.79 2.52 2.42; Co(s) -0.33 -0.82 0.01; Co(s) -3.43 2.25 0.02"}}, "notes": ["SiF3I* is taken as it lands from the gas, with no full bond from its Si to the slab. A form with one may be much lower, and may be the one in which it lands on another face."], "run_times": ["a search for a fragment's poses with the learned potential PET-MAD (101 atoms): 777 s on 16 vCPUs (AMD EPYC).", "a search for a step's saddles with the learned potential PET-MAD (101 atoms): 3,914 s on 16 vCPUs (AMD EPYC).", "rev-vdW-DF2 search for a saddle and its ends in our DFT code, with the learned potential PET-MAD choosing the steps (101 atoms): 9,081 s on 16 vCPUs (AMD EPYC).", "rev-vdW-DF2 relaxation of a slab in our DFT code (96 atoms): 26 s on 16 vCPUs (AMD EPYC).", "rev-vdW-DF2 single point on a slab in our DFT code, with a search for lower electronic states, 3 runs (96 to 101 atoms): 18 to 724 s each on 16 vCPUs (AMD EPYC).", "r²SCAN+rVV10 single point on a slab in our DFT code, with a search for lower electronic states, 2 runs (96 to 101 atoms): 173 to 426 s each on 16 vCPUs (AMD EPYC, Intel Xeon).", "optB88-vdW single point on a slab in our DFT code, with a search for lower electronic states, 2 runs (96 to 101 atoms): 42 to 60 s each on 16 vCPUs (AMD EPYC).", "RPBE single point on a slab in our DFT code, with a search for lower electronic states, 2 runs (96 to 101 atoms): 36 to 49 s each on 16 vCPUs (AMD EPYC).", "searches for saddles and their ends with a learned potential, and not DFT (101 atoms): 29 s on one shared H100.", "rev-vdW-DF2 relaxation of a held top in our DFT code, with the learned potential PET-MAD choosing the steps (101 atoms): 57 s on 16 vCPUs (AMD EPYC).", "rev-vdW-DF2 force constants of an adsorbate by finite differences in our DFT code (101 atoms): 675 s on 16 vCPUs (Intel Xeon)."]}